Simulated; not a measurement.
{"title": "Diffusion of Au through NbSi₂, by Si vacancies", "series": ["Au in silicides, on a non-metal's site", "Guests in NbSi₂, on the Si site"], "method": "Plane-wave PAW DFT in our DFT code, in a neutral periodic cell of the ideal crystal, of fixed size, at 0 K, with no zero-point energy or spin–orbit coupling. The learned potential PET-OMat-S 1.0 proposed starting structures, and gives none of the values. r²SCAN relaxed them with quicker settings: a 2×2×2 k-mesh, a smearing of 0.2 eV, coarser grids, larger cores for a host's late metals, and plane waves that fade out around 390 eV. r²SCAN's energies are single points at those structures, on a 5×5×5 mesh (interpolated from a coarser one) with that cutoff at 450 eV and a search for lower electronic and magnetic states, and are extrapolated from a smearing of 0.1 eV to none. PBEsol, RPBE and optB86b-vdW gave single points on the coarse mesh, with spin only where r²SCAN has moments and with those structures stretched to each one's own lattice, and take r²SCAN's correction for the mesh.", "search": "The potential found 28 forms and tried 79 paths between them. r²SCAN then made 19 relaxations, screened the saddles that could matter by single points, and made 12 climbing-image elastic bands, from bent starts. No saddle's vibrations were calculated. The search allows one vacancy, within 5.5 Å of the guest, and at most one host atom on a wrong site, so it leaves out clusters of vacancies. This is diffusion through the perfect lattice, while in a real film grain boundaries are often much faster.", "definitions": "The migration barrier is the highest saddle of the lowest path found on which the guest can travel without end, over the defect's lowest form. The pair has to travel as a whole, so the vacancy must also get round the guest, or leave it and come back. A binding energy is positive where the two attract. The activation energies are the highest saddle over the lone guest on its site, with and without the cost of making the vacancy, and hold at low temperature while few guests are paired. But where a vacancy costs less than the binding energy, most guests on these sites are paired in equilibrium, so the one with equilibrium vacancies counts from the pair, and equals the migration barrier. Clusters aren't allowed for. A guest that prefers another sort of site has to pay that difference too. A removed host atom goes to a reservoir at either of two limits. Each is where the host meets that pure element (body-centred cubic Nb; diamond-cubic Si) or, if that comes first, where the other element's vacancies cost nothing. Each method has its own limits, which are named as in r²SCAN. These are outer bounds, which ignore antisites, the host's other compounds and any that the guest would form. A relaxation volume is by how much the defect would swell the crystal at a fixed shape (which the bulk modulus also assumes), and directions are on the conventional cell's three axes.", "known_errors": "Against measurements, the main method's activation energies with equilibrium vacancies, taken at a pure element's chemical potential or midway between the two and not at these records' narrower limits, were 51% off on average (2.25 eV, and at worst 101% too high, for Mo in MoSi₂) for 10 cases in TiC, ZrC, NbC, NiAl, MoSi₂, TiSi₂, CoSi₂ and TiN, and 9 were too high. That misses our mark for the values. The other functionals erred alike. The cell's size and the search's limits explain a part. The rest, which wasn't tested, is probably that real samples are off stoichiometry, and diffuse by clusters of defects or along boundaries. So diffusion in a real film may be many decades faster. The barrier wasn't checked apart from the other terms. In tests, a final mesh 1.6 times as dense moved 9 barriers by 0.01 eV on average (0.4% of their size, and 0.03 eV at most), and 21 vacancies' formation energies by 0.03 eV on average (1.4% of their size, and 0.13 eV at most). Cells of twice the size moved 14 barriers by 0.09 eV on average (3.0% of their size, and 0.39 eV at most), and 12 vacancies' formation energies by 0.07 eV on average (2.3% of their size, and 0.29 eV at most). VASP in our DFT code's place moved 7 barriers by 0.01 eV on average (0.3% of their size, and 0.02 eV at most), and 4 vacancies' formation energies by 0.01 eV on average (0.3% of their size, and 0.02 eV at most). The search can miss a lower path or form. Of 53 routes that a test searched again, twice as hard and with other potentials, 4 ended with a saddle or a resting form over 0.1 eV lower, and 2 with one that much higher, by up to 23% of the barrier. Binding energies are less sure in proportion. The denser mesh moved 7 of them by 0.03 eV on average (9% of their size, and 0.06 eV at most), and the larger cells moved 10 by 0.04 eV (10%, and 0.14 eV at most).", "host": {"name": "NbSi₂", "structure": "CrSi₂ type", "space_group": "P6_222 (180)", "r²SCAN lattice constants, Å": [4.795, 4.795, 6.582], "r²SCAN bulk modulus, GPa": 185, "supercell": "162 sites, at least 13.16 Å from their images", "formation energy, eV per atom": {"r²SCAN": -0.54, "PBEsol": -0.66, "RPBE": -0.53, "optB86b-vdW": -0.53}, "r²SCAN mean Bader charges, e": {"Nb": 0.9, "Si": -0.45}, "r²SCAN chemical potentials, in eV from the pure elements'": {"Nb-rich": {"Nb": 0.0, "Si": -0.8}, "Si-rich": {"Nb": -1.61, "Si": 0.0}}}, "values": {"migration barrier, eV": {"r²SCAN": 0.93, "PBEsol": 0.86, "RPBE": 0.83, "optB86b-vdW": 0.8}, "vacancy's formation energy, eV": {"against pure Si": {"r²SCAN": 2.43, "PBEsol": 2.77, "RPBE": 2.29, "optB86b-vdW": 2.43}, "Nb-rich": {"r²SCAN": 1.63, "PBEsol": 1.78, "RPBE": 1.5, "optB86b-vdW": 1.63}, "Si-rich": {"r²SCAN": 2.43, "PBEsol": 2.77, "RPBE": 2.29, "optB86b-vdW": 2.43}}, "activation energy with equilibrium vacancies, eV": {"Nb-rich": {"r²SCAN": 2.29, "PBEsol": 2.46, "RPBE": 2.12, "optB86b-vdW": 2.25}, "Si-rich": {"r²SCAN": 3.09, "PBEsol": 3.45, "RPBE": 2.91, "optB86b-vdW": 3.05}}, "binding energy of the lowest pair, eV": {"r²SCAN": 0.27, "PBEsol": 0.17, "RPBE": 0.21, "optB86b-vdW": 0.18}, "activation energy at a fixed concentration of vacancies, eV": {"r²SCAN": 0.66, "PBEsol": 0.68, "RPBE": 0.61, "optB86b-vdW": 0.62}, "r²SCAN binding energy of a pair 5.43 Å apart, partly with the quicker settings, eV": -0.02, "the path's highest hop that moves the guest": {"in which": "the guest moves 2.34 Å", "its top over the lowest pair, eV": {"r²SCAN": 0.65, "PBEsol": 0.7, "RPBE": 0.62, "optB86b-vdW": 0.66}}, "directions": "That barrier is for travel along [0 0 1] or any equivalent. A vacancy that goes further than 5.5 Å from the guest wasn't tried, and might open more directions at that barrier.", "migration barrier in all three dimensions (an upper bound), eV": {"r²SCAN": 1.07, "PBEsol": 1.01, "RPBE": 1.01, "optB86b-vdW": 0.99}, "agreement": "r²SCAN, PBEsol, RPBE and optB86b-vdW put the migration barrier from 0.80 to 0.93 eV, a spread of 14% of r²SCAN's value."}, "rates": {"about": "Each is log₁₀ of a rate in s⁻¹, as ν exp(−E/kT) with that functional's energy. ν is 4.8 THz, the frequency in a sine-shaped well of the limiting hop's r²SCAN height, length and mass. That leaves out the entropy and the number of equivalent hops, which can add two or more decades, and an error of 0.1 eV is 0.75 decades at 400 °C.", "one pair's passages over the highest saddle": {"100 °C": {"r²SCAN": 0.1, "PBEsol": 1.1, "RPBE": 1.5, "optB86b-vdW": 1.8}, "400 °C": {"r²SCAN": 5.7, "PBEsol": 6.3, "RPBE": 6.5, "optB86b-vdW": 6.7}, "800 °C": {"r²SCAN": 8.3, "PBEsol": 8.7, "RPBE": 8.8, "optB86b-vdW": 8.9}}}, "the lowest form, in r²SCAN": {"form": "The guest is on a site of Si, 0.13 Å from its centre. Empty site: Si (2.4 Å from the guest).", "guest's nearest atoms' distances, Å": {"Si": [2.65, 2.71, 2.71, 2.83, 3.09, 3.12, 3.24, 3.39], "Nb": [2.69, 2.78, 2.8, 2.83, 2.9]}, "guest's Bader charge, e": -0.91, "guest's Bader volume, Å³": 20.1, "guest's moment, μB": 0.0, "relaxation volume, Å³": 5.2, "atoms around the guest (x y z from it, Å)": "Si -2.29 -1.33 -0.09; Nb 1.35 -0.78 2.19; Si -0.01 -1.38 -2.33; Si 0.08 2.71 -0.10; Nb 0.03 1.40 -2.40; Nb -2.43 1.38 -0.17; Si 2.49 -1.34 -0.11; Nb 0.06 -2.83 -0.11; Nb 2.53 1.40 -0.11; Si -1.13 -1.99 2.07; Si 1.16 2.03 2.06; Si -2.27 -0.06 -2.31; Si 2.49 -0.03 -2.30"}, "the highest saddle, in r²SCAN": {"on a hop in which": "an atom of Si moves 2.57 Å", "that atom's nearest atoms' distances, Å": {"Nb": [2.47, 2.49], "Si": [2.64, 2.69, 2.8], "Au": [2.64]}, "guest's nearest atoms' distances, Å": {"Si": [2.57, 2.58, 2.64, 2.81, 2.82, 3.16, 3.33], "Nb": [2.71, 2.77, 2.81, 2.81, 2.96]}, "guest's Bader charge, e": -1.06, "guest's Bader volume, Å³": 19.4, "guest's moment, μB": 0.0, "relaxation volume, Å³": 7.6, "atoms around the guest (x y z from it, Å)": "Si -1.10 0.66 2.23; Si 0.06 -1.39 -2.18; Si -2.36 -0.71 -0.94; Nb 0.11 1.50 -2.26; Nb 1.35 -0.68 2.32; Nb 0.11 -2.80 0.05; Si 0.17 2.80 0.05; Nb -2.35 1.54 0.12; Si 2.52 -1.27 0.04; Nb 2.57 1.46 0.05; Si -1.08 -1.97 2.23; Si 2.55 0.03 -2.14; Si 1.31 2.17 2.23"}, "path": {"about": "Energies here are r²SCAN's with the quicker settings, over form A, which is the lowest with the final ones. These hops can be repeated without end, and each round advances the guest by 2.19 Å along [0 0 1] on average.", "forms": {"A": {"energy, eV": 0.0, "form": "The guest is on a site of Si, 0.13 Å from its centre. Empty site: Si (2.4 Å from the guest)."}, "B": {"energy, eV": 0.24, "form": "The guest is on a site of Si, 0.09 Å from its centre. Empty site: Si (3.1 Å from the guest)."}, "C": {"energy, eV": 0.03, "form": "The guest is on a site of Si, 0.09 Å from its centre. Empty site: Si (2.5 Å from the guest)."}}, "hops": [{"from": "A", "to": "B", "in which": "an atom of Si moves 2.65 Å", "top, eV": 0.64}, {"from": "B", "to": "C", "in which": "an atom of Si moves 2.57 Å", "top, eV": 0.9}, {"from": "C", "to": "B", "in which": "an atom of Si moves 2.57 Å", "top, eV": 0.9}, {"from": "B", "to": "A", "in which": "an atom of Si moves 2.65 Å", "top, eV": 0.64}, {"from": "A", "to": "A", "in which": "the guest moves 2.34 Å", "top, eV": 0.67}]}, "run_times": ["r²SCAN relaxation of the perfect supercell, in our DFT code (162 atoms): 75 s on 16 vCPUs (AMD EPYC).", "r²SCAN single points at the full cutoff, on the fine mesh with a search for lower electronic states, and on the coarse mesh, in our DFT code, 12 runs (161 to 162 atoms): 34 to 46 s each on one H100.", "single points in PBEsol, RPBE, optB86b-vdW, in our DFT code, 4 runs (161 to 162 atoms): 12 to 50 s each on one H100.", "relaxations of a reference crystal or molecule in each functional, in our DFT code, 8 runs (1 to 9 atoms): 4 to 49 s each on 8 vCPUs (AMD EPYC, AMD EPYC 9755, Intel Xeon).", "a search for forms and paths with the learned potential PET-OMat-S 1.0, which only proposes structures (161 atoms): 485 s on 8 vCPUs (AMD EPYC).", "a stretch of the search for the lowest path, which is many r²SCAN relaxations and elastic bands, in our DFT code (161 atoms): 349 s on one H100.", "a search for single sites' forms with the learned potential PET-OMat-S 1.0, which only proposes structures, 2 runs (161 to 162 atoms): 60 to 357 s each on 4 vCPUs (AMD EPYC).", "r²SCAN relaxations of one site, in our DFT code, 2 runs (161 to 162 atoms): 139 to 742 s each on 8 vCPUs (AMD EPYC)."]}